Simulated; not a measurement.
{"formula": "Na6NpO6", "space_group": "R-3", "property": "magnetic ground state among collinear orders", "method": {"name": "r²SCAN+U (U = 1 eV on Np)", "program": "dft", "known_error": "Our tests don't give its error for the magnetic order of a compound of Np or Pu, and it can choose the wrong order, or give one to a crystal that really has none."}, "notes": ["The moments are spins alone, and a site's is that within a sphere whose radius is about 0.4 of its atom's shortest bond.", "The values with spin–orbit coupling rest on a further run, with no atom moved and the spins started along c. All the others leave it out. A small change in an actinide's spin doesn't show that the coupling matters little.", "The moments on neptunium are the spins alone, without the orbital moment, which opposes the spin and is usually as large or larger. The real moments on neptunium, and their order, may be quite different, or they may vanish.", "With spin–orbit coupling a gap in r²SCAN+U is usually too narrow, so it needn't be nearer the real one than the gap without."], "caution": "Some of these results are doubtful; see the notes after them.", "structure": {"cell": {"a": 9.039, "c": 7.634}, "sites": [["Na", "18f", 0.0428, 0.2604, 0.6694], ["Np", "3a", 0, 0, 0], ["O", "18f", 0.0481, 0.2078, 0.1592]], "relaxed_in": "r²SCAN+U (U = 1 eV on Np)", "starting_structure": "a guess, made by putting other elements into another crystal's structure, and relaxing or resizing it with learned potentials"}, "values": {"magnetic_order": "ferromagnetic", "kind_of_order_is_decided_in_this_method": false, "net_moment_μB_per_formula_unit": 1.0, "magnetisation_T": 0.065, "site_moments_μB": {"Np": 1.09, "O": -0.05}, "with_spin_orbit": {"sizes_of_spin_moments_μB": {"Np": 1.01}, "net_spin_moment_μB_per_formula_unit": 0.95}, "without_it_on_the_same_k_points": {"sizes_of_spin_moments_μB": {"Np": 1.09}, "net_spin_moment_μB_per_formula_unit": 1.0}, "list_of_orders": [{"order": "spins opposed in half of the Np–Np pairs at 5.81 Å", "energy_meV_per_magnetic_atom": -0.3}, {"order": "spins opposed in 1/3 of the Np–Np pairs at 5.81 Å", "energy_meV_per_magnetic_atom": -0.2}, {"order": "spins opposed in 2/3 of the Np–Np pairs at 5.81 Å", "energy_meV_per_magnetic_atom": -0.2}, {"order": "parallel spins", "energy_meV_per_magnetic_atom": 0}, {"order": "spins opposed in all of the Np–Np pairs at 5.81 Å", "energy_meV_per_magnetic_atom": 0.1}]}, "ground_state": {"method": "r²SCAN+U", "program": "dft", "energy_above_hull_meV_per_atom": 0}, "notes_on_the_results": {"notes": ["By their coarse meshes of k-points, the list's energies can be several meV off.", "The lowest orders that were compared lie within 1 meV per magnetic atom of each other, so in this method the crystal would order only below about 10 K, if at all, unless other pairs of spins couple more strongly.", "The magnetic order is undecided, since the lowest states are too close to rank with confidence. One of them has opposed spins and no net moment, and the values are for another.", "No state is clearly lower than this one, of those found from six collinear starts. The list's distances and energies, per Np, are from rougher runs with fewer k-points, on the structure relaxed from parallel spins. With the full k-points, and relaxed only where that promised a gain, the best other state lies 0.4 meV per Np lower. That is so slight that parallel spins are shown by convention. The gap depends on the order: in r²SCAN+U and on the same k-points, another state, with opposed spins and no net moment, has a gap that is 0.12 eV wider. The list leaves out the state without moments, which lies at +918.", "The electrons with a U may settle in several states, and this is the lowest that a search found in this cell."]}}